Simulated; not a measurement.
{"formula": "Ba2PtAuIn4", "space_group": "Amm2", "property": "Bader charges", "method": {"name": "r²SCAN, with Bader's analysis of the density", "program": "our DFT code", "known_error": "In our tests on over 100 crystals, our DFT code's and VASP's mean charges of an element differed by 0.01 e in the median, and by about 0.3 e at most, in perchlorates, where our DFT code's match a calculation with all the electrons."}, "notes": ["A Bader charge is not an oxidation state: in a salt it's usually smaller, and in an alloy it also counts how the atoms share the space.", "Our own script averages the atoms' charges, and gives any maximum of the density on a bond between two like atoms of a non-metal or metalloid to those atoms.", "Electrons between the atoms, as in an electride, count as an atom's unless the density has a maximum there.", "The values leave out spin–orbit coupling."], "structure": {"cell": {"a": 8.029, "b": 4.546, "c": 12.268}, "sites": [["Ba", "2a", 0, 0, 0], ["Ba", "2b", 0.5, 0, 0.0988], ["Pt", "2a", 0, 0, 0.2731], ["Au", "2b", 0.5, 0, 0.8208], ["In", "4c", 0.1881, 0, 0.7142], ["In", "4c", 0.3015, 0, 0.385]], "relaxed_in": "r²SCAN", "starting_structure": "a calculated one from the Open Quantum Materials Database"}, "values": {"mean_charges_e": {"Ba": 1.25, "Pt": -1.39, "Au": -1.22, "In": 0.03}, "mean_basin_volumes_Å3": {"Ba": 28.8, "Pt": 28.2, "Au": 28.4, "In": 27.4}}, "ground_state": {"method": "r²SCAN", "program": "our DFT code", "energy_above_hull_meV_per_atom": 18, "magnetic_order": "none"}, "run_times": {"this_property": ["Our DFT code, r²SCAN single point with Bader charges (8 atoms, 384 k-points): 51 s on 4 vCPUs (AMD EPYC)."]}}